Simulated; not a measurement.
{"formula": "Ru2SbTe3", "space_group": "Pm", "property": "orbital make-up of the electronic states", "method": {"name": "r²SCAN, with Löwdin's projections of the states", "program": "our DFT code", "known_error": "In our tests on 61 crystals, our DFT code and VASP agreed within 0.05 eV on a centre and 1 point on a share nine times in ten, but another choice of orbitals often changes a share by 10 to 60% of itself, and typically moves a centre by 0.1 eV, or by 0.3 for an early metal's d and 0.7 for a metal's p."}, "notes": ["Our DFT code projects the states on free atoms' orbitals, made orthogonal by Löwdin's method, and our own script averages over energy, so counts and shares are approximate.", "A shell's centre is the mean energy of the middle 80% of its filled states, over all its element's atoms, and its marks are the means around their 10% and 90% points. Its count includes its share of the bonds, so a formally empty shell has one too.", "Energies are from the Fermi level, and states are counted down to −12 eV, or −17 for Sb 5s, Sb 5p, Te 5s and Te 5p. A shell may have gaps between its marks, so its centre is a mean and needn't be a level. Weight in a distant band can pull a mark far out, and the centre too.", "Densities of states are of both spins, and are converged to about 5%, except beside narrow peaks and in dips. Those at the Fermi level are averaged over about 0.1 eV, so beside a steep edge they take in its tail.", "The rest of the states lies in shells that aren't named, such as most elements' outer s, or in no orbital, as between the atoms. Most metals' empty p shells aren't projected on, so their neighbours' counts and shares take in part of that weight.", "These states are calculated without spin–orbit coupling, which would split Sb 5p and Te 5p."], "structure": {"cell": {"a": 5.463, "b": 3.883, "c": 6.484, "beta": 90.48}, "sites": [["Ru", "1a", 0, 0, 0], ["Ru", "1b", 0.4953, 0.5, 0.503], ["Sb", "1a", 0.7837, 0, 0.3589], ["Te", "1a", 0.2031, 0, 0.6325], ["Te", "1b", 0.2832, 0.5, 0.1387], ["Te", "1b", 0.7119, 0.5, 0.8642]], "relaxed_in": "r²SCAN", "starting_structure": "a calculated one from the Open Quantum Materials Database"}, "values": {"filled_shells": {"Ru 4d": {"electrons_per_atom": 7.5, "centre_eV": -2.12, "lower_mark_eV": -4.7, "upper_mark_eV": -0.7}, "Sb 5s": {"electrons_per_atom": 1.7, "centre_eV": -9.26, "lower_mark_eV": -10.9, "upper_mark_eV": -5.7}, "Sb 5p": {"electrons_per_atom": 3.2, "centre_eV": -3.06, "lower_mark_eV": -6.4, "upper_mark_eV": -1.0}, "Te 5s": {"electrons_per_atom": 1.8, "centre_eV": -11.87, "lower_mark_eV": -13.1, "upper_mark_eV": -8.2}, "Te 5p": {"electrons_per_atom": 4.0, "centre_eV": -3.72, "lower_mark_eV": -6.0, "upper_mark_eV": -1.2}}, "states_at_the_fermi_level_per_eV_per_atom": 0.28, "mean_states_per_eV_per_atom_in_ranges_from_the_fermi_level": {"−1.5 to 0 eV": 0.92, "−0.3 to 0 eV": 0.34, "0 to 0.3 eV": 0.3, "0 to 1.5 eV": 0.25}, "shares_at_the_fermi_level_percent": {"Ru 4d": 51, "Te 5p": 28, "Sb 5p": 15, "Te 5s": 1, "Sb 5s": 1, "the rest": 4}, "states_at_the_fermi_level_per_eV_per_atom_of_its_element": {"Ru 4d": 0.42, "Sb 5s": 0.013, "Sb 5p": 0.24, "Te 5s": 0.008, "Te 5p": 0.16}}, "ground_state": {"method": "r²SCAN", "program": "our DFT code", "energy_above_hull_meV_per_atom": 49, "magnetic_order": "none"}, "notes_on_the_results": {"notes": ["Within 1.5 eV of the Fermi level the density of states, per eV and atom and averaged over about 0.1 eV, is highest (1.66) at the lower end of that range. Within 1.5 eV of the Fermi level it is lowest (0.074) at +0.75 eV."]}, "run_times": {"this_property": ["Our DFT code, r²SCAN single point with density of states (6 atoms, 378 k-points, 2,040-point k-mesh for the density of states): 38 s on 16 vCPUs (AMD EPYC)."]}}